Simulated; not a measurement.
{"formula": "SrEuAg2As2", "space_group": "P-3m1", "property": "relaxed structure and formation energy", "method": {"name": "r²SCAN", "program": "dft", "known_error": "On compounds other than oxides and halides in our tests, it missed measured formation enthalpies by 0.06 eV per atom and volumes by 1.6% on average. Its competing phases and elements may have used any of our builds. Put on one zero, their energies agreed within 0.13 meV per atom in nine of ten, but about one magnetic run in fifty ended in another state."}, "notes": ["A learned potential took the relaxation's first steps, and DFT finished it. No distortion of lower symmetry was looked for, except any that an order of spins or orbitals brings, so the crystal may be unstable against one.", "The hull is built from a list of measured and predicted phases of these elements, in the same method. Most of those were relaxed by a learned potential and then loosely by DFT, which in a few left the potential's cell as it was.", "In our tests the cohesive energies of 22 transition metals missed by 0.4 eV per atom on average, and a compound carries its elements' errors in proportion.", "The states at the Fermi level are averaged over about 0.1 eV.", "Our list of phases has no other structure of this formula, so none was compared.", "r²SCAN can make the volume of a compound of divalent Eu 5% too small.", "r²SCAN can choose the wrong magnetic order in a metal."], "caution": "Some of these results are doubtful; see the notes after them.", "values": {"formation_energy_eV_per_atom": -0.916, "energy_above_hull_meV_per_atom": 3, "cohesive_energy_eV_per_atom": 3.49, "band_gap_eV": 0.0, "states_at_fermi_level_per_eV_per_atom": 0.06, "unenhanced_sommerfeld_coefficient_mJ_per_K2_per_mol_of_atoms": 0.13, "density_g_per_cm3": 6.88, "volume_Å3_per_atom": 24.33, "magnetic_order": "ferromagnetic", "kind_of_order_is_decided_in_this_method": false, "net_moment_μB_per_formula_unit": 7.0, "dimensions_of_bonding": 3, "is_polar": false, "nearest_neighbours_Å": {"Ag–As": 2.61, "Eu–Ag": 3.29, "Sr–As": 3.36}, "neighbours": {"Sr": "6 As at 3.36 Å and 6 Ag at 3.37 Å [SrAs₆ octahedron, angles 85 to 95°]", "Eu": "6 Ag at 3.29 Å and 6 As at 3.29 Å [EuAs₆ octahedron, angles 87 to 93°]", "Ag": "3 As at 2.61 Å, 3 Eu at 3.29 Å and 3 Sr at 3.37 Å [AgAs₃ trigonal plane]", "As": "3 Ag at 2.61 Å, 3 Eu at 3.29 Å and 3 Sr at 3.36 Å"}, "lowest_mixture_of_other_formulas": [{"formula": "SrAgAs", "space_group": "P6_3/mmc", "share_of_atoms": 0.5, "formation_energy_eV_per_atom": -0.923, "structure_is_from": "the Materials Project"}, {"formula": "EuAgAs", "space_group": "P-62m", "share_of_atoms": 0.5, "formation_energy_eV_per_atom": -0.915, "structure_is_by_analogy": true}], "energy_above_that_mixture_meV_per_atom": 3}, "structure": {"cell": {"a": 4.526, "c": 8.229}, "sites": [["Sr", "1a", 0, 0, 0], ["Eu", "1b", 0, 0, 0.5], ["Ag", "2d", "1/3", "2/3", 0.258], ["As", "2d", "1/3", "2/3", 0.7436]], "relaxed_in": "r²SCAN", "before_relaxation": {"source": "a calculated one from the Open Quantum Materials Database", "space_group": "P-3m1", "cell": {"a": 4.537, "c": 8.143}, "sites": [["Sr", "1a", 0, 0, 0], ["Eu", "1b", 0, 0, 0.5], ["Ag", "2d", "1/3", "2/3", 0.2631], ["As", "2d", "1/3", "2/3", 0.7394]]}}, "notes_on_the_results": {"notes": ["Through its 6 As, Sr shares faces with 2 Eu, edges with 6 Sr and 6 Ag, and corners with 12 Eu and 6 Ag. Through its 6 As, Eu shares faces with 2 Sr, edges with 6 Eu and 6 Ag, and corners with 12 Sr and 6 Ag. Through its 3 As, Ag shares edges with 3 Sr and 3 Eu, and corners with 3 Sr, 3 Eu and 6 Ag (Ag–As–Ag 120°).", "The formation energy is relative to fcc Sr (ferromagnetic in r²SCAN, unlike the real metal; the moments lower that metal by about 8 meV per Sr atom), distorted bcc Eu (antiferromagnetic in r²SCAN), fcc Ag and black As (not its usual form).", "The EuAgAs in the mixture lies 3 meV per atom below a measured form, which is in space group P6_3/mmc (COD 7209306).", "The magnetic order is undecided, since the lowest states are too close to rank with confidence.", "It has no gap, as the valence and conduction bands overlap, by at least 0.24 eV. r²SCAN puts europium's filled 4f states too high, which often closes a gap, and then makes its magnetic order unreliable. In that functional the crystal's electrons nearly fill whole bands, so the real one may well be a semiconductor."]}, "run_times": {"relaxation_and_ground_state": ["The learned potential PET-OMat, first guess at the structure, which DFT may not use (6 atoms): 8 s on 4 vCPUs (AMD EPYC).", "r²SCAN single point, 6 runs (spin-polarised): from 11 s (6 atoms, 75 k-points) to 53 s (6 atoms, 726 k-points) on 4 vCPUs (Intel Xeon), summing to 2.7 min.", "r²SCAN single point, 4 runs (spin-polarised): from 13 s (12 atoms, 363 k-points) to 54 s (24 atoms, 128 k-points, light settings) on 16 vCPUs (Intel Xeon), summing to 1.9 min.", "r²SCAN relaxation (6 atoms, 320 k-points, spin-polarised, 5 steps): 23 s on 16 vCPUs (Intel Xeon).", "r²SCAN single point with band energies, 2 runs (6 atoms, 726 k-points, spin-polarised): 18 s (bands at 208 k-points) and 21 s (bands at 632 k-points) on 16 vCPUs.", "r²SCAN single point with band energies (6 atoms, 726 k-points, bands at 21 k-points, spin-polarised): 40 s on 4 vCPUs (Intel Xeon).", "Together these used 61 vCPU-minutes."]}}